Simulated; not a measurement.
{"formula": "Cs2GaNpBr6", "space_group": "C2/m", "property": "magnetic ground state among collinear orders", "method": {"name": "r²SCAN+U (U = 1 eV on Np)", "program": "dft", "known_error": "Our tests don't give its error for the magnetic order of a compound of Np or Pu, and it can choose the wrong order, or give one to a crystal that really has none."}, "notes": ["The moments are spins alone, and a site's is that within a sphere whose radius is about 0.4 of its atom's shortest bond.", "The values with spin–orbit coupling rest on a further run, with no atom moved and the spins started along c. All the others leave it out. A small change in an actinide's spin doesn't show that the coupling matters little.", "The moments on neptunium are the spins alone, without the orbital moment, which opposes the spin and is usually as large or larger. The real moments on neptunium, and their order, may be quite different, or they may vanish."], "caution": "Some of these results are doubtful; see the notes after them.", "structure": {"cell": {"a": 14.379, "b": 8.144, "c": 8.478, "beta": 125.95}, "sites": [["Cs", "4i", 0.2542, 0, 0.7608], ["Ga", "2a", 0, 0, 0], ["Np", "2d", 0, 0.5, 0.5], ["Br", "4i", 0.2568, 0, 0.3312], ["Br", "8j", 0.0427, 0.2537, 0.7823]], "relaxed_in": "r²SCAN+U (U = 1 eV on Np)", "starting_structure": "a calculated one from the Alexandria database"}, "values": {"magnetic_order": "ferromagnetic", "kind_of_order_is_decided_in_this_method": false, "net_moment_μB_per_formula_unit": 4.0, "magnetisation_T": 0.12, "site_moments_μB": {"Np": 3.77}, "with_spin_orbit": {"sizes_of_spin_moments_μB": {"Np": 3.64}, "net_spin_moment_μB_per_formula_unit": 3.88}, "without_it_on_the_same_k_points": {"sizes_of_spin_moments_μB": {"Np": 3.77}, "net_spin_moment_μB_per_formula_unit": 4.0}, "list_of_orders": [{"order": "spins opposed in none of the Np–Np pairs at 8.14 Å, none at 8.26 Å and all at 8.28 Å", "energy_meV_per_magnetic_atom": -0.3}, {"order": "spins opposed in none of the Np–Np pairs at 8.14 Å, all at 8.26 Å and none at 8.28 Å", "energy_meV_per_magnetic_atom": -0.3}, {"order": "parallel spins", "energy_meV_per_magnetic_atom": 0}, {"order": "spins opposed in none of the Np–Np pairs at 8.14 Å, all at 8.26 Å and all at 8.28 Å", "energy_meV_per_magnetic_atom": 0.0}, {"order": "spins opposed in all of the Np–Np pairs at 8.14 Å, half at 8.26 Å and half at 8.28 Å", "energy_meV_per_magnetic_atom": 0.0}]}, "ground_state": {"method": "r²SCAN+U", "program": "dft", "energy_above_hull_meV_per_atom": 56}, "notes_on_the_results": {"notes": ["By their coarse meshes of k-points, the list's energies can be several meV off.", "The crystal's relaxation moved far from the starting structure.", "The crystal's relaxation began in space group Immm with 10 atoms in the primitive cell, and didn't keep that symmetry.", "The magnetic order is undecided, since the lowest states are too close to rank with confidence. One of them has opposed spins and no net moment, and the values are for another. The spins lie 8.1 Å or more apart and hardly couple, so they would be paramagnetic at all but the lowest temperatures.", "No state is clearly lower than this one, of those found from five collinear starts. The list's distances and energies, per Np, are from rougher runs with fewer k-points, on the structure relaxed from parallel spins. With the full k-points, and relaxed only where that promised a gain, the best other state lies 0.1 meV per Np lower. That is so slight that parallel spins are shown by convention. The gap depends on the order: in r²SCAN+U and on the same k-points, another state, with opposed spins and no net moment, has a gap that is 0.12 eV wider.", "The electrons with a U may settle in several states, and this is the lowest that a search found in this cell. The orbitals with a U have less symmetry than the starting structure, and the atoms were free to follow. An order of f orbitals can distort a crystal far more here than it really does."]}}